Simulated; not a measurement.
{"formula": "La2Pt4SbAs3", "space_group": "P-4m2", "property": "plasma frequency and Fermi velocity", "method": {"name": "r²SCAN", "program": "The DFT code and BoltzTraP2 26.3.1", "known_error": "In our tests on 28 metals, its plasma frequencies missed the measured ones by 13% in the median and were mostly too high, most of all in the magnets Fe and FeSn, at 1.7 and 2.6 times the measured."}, "notes": ["BoltzTraP2 interpolated the bands from 605 irreducible k-points. The sums over the Fermi surface are at 300 K, without spin–orbit coupling. The plasma frequency is Drude's, unscreened. All electrons are taken to have one mean free path λ, which isn't calculated. Correlations that make electrons heavier are left out."], "structure": {"cell": {"a": 4.539, "c": 10.037}, "sites": [["La", "2g", 0, 0.5, 0.2364], ["Pt", "1a", 0, 0, 0], ["Pt", "1b", 0.5, 0.5, 0], ["Pt", "2g", 0, 0.5, 0.6298], ["Sb", "1c", 0.5, 0.5, 0.5], ["As", "1d", 0, 0, 0.5], ["As", "2g", 0, 0.5, 0.875]], "relaxed_in": "r²SCAN", "starting_structure": "a calculated one from the Alexandria database"}, "values": {"plasma_frequency_eV": 3.75, "rms_fermi_velocity_1e5_m_per_s": 6.3, "resistivity_times_mean_free_path_1e-16_ohm_m2": 23.2, "lowest_plasma_frequency_eV": 2.73, "highest_plasma_frequency_eV": 4.17, "resistivity_times_mean_free_path_along_best_axis_1e-16_ohm_m2": 18.5, "resistivity_times_mean_free_path_along_worst_axis_1e-16_ohm_m2": 46.1}, "ground_state": {"method": "r²SCAN", "program": "dft", "energy_above_hull_meV_per_atom": 116, "magnetic_order": "none"}, "notes_on_the_results": {"notes": ["The plasma frequency is 4.17 eV in the ab plane and 2.73 along c, with a root mean square of 3.75. On their own k-mesh, these sums have 0.28 states per eV and atom at the Fermi level.", "The resistivity times λ is 18.5 × 10⁻¹⁶ Ω m² in the ab plane and 46.1 along c, with a harmonic mean of 23.2."]}, "run_times": {"this_property": ["r²SCAN single point with band energies (10 atoms, 216 k-points, bands at 50 k-points): 31 s on 4 vCPUs (Intel Xeon).", "r²SCAN single point with band energies, 6 runs (10 atoms, 216 k-points): from 14 s (bands at 105 k-points) to 74 s (bands at 320 k-points) on 16 vCPUs, summing to 4.7 min.", "BoltzTraP2, band interpolation and Boltzmann transport, 4 runs (10 atoms, 5 bands): from 4 s (50 irreducible k-points) to 7 s (605 irreducible k-points) on 4 vCPUs (AMD EPYC), summing to 21 s.", "Together these used 78 vCPU-minutes."]}}